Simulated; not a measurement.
{"material": "La(111) on B-ended ZrB₂(0001) (aluminium diboride structure)", "family": "metal films on borides", "design": {"metal": "La(111)", "substrate": "ZrB2(0001):B"}, "interface": "La(111) on B-ended ZrB₂(0001) (aluminium diboride structure)", "metal_structure": "fcc", "model": "A clean film on a clean face, at 0 K. It is strained to a common cell with at least six of its atoms to a layer, and never to a smaller one or a multiple of that, even where the two lattices match, so it usually meets the face at many different sites. The work of adhesion is the work to part them, or twice the metal's surface energy if that is less. The contact angle follows from it by the Young–Dupré equation.", "method": "r²SCAN+rVV10 with PAW at 450 eV, in the DFT code. The learned potential PET-MAD searched for the face's reconstruction and the film's placing, and DFT relaxed the lowest that it found, with the ceramic's lower half held and the film's outer layers rigid. There is no dipole correction. Each material's crystal and surface energy, and an insulator's band edges, were calculated once beforehand, and aren't among this design's timed runs.", "check_against_measurements": {"summary": "The work of adhesion was compared with published wetting, mostly read at second hand (Samsonov 1973, Passerone 2006 and 2007, and others). Nearly all is of liquid drops, whose works were divided by 0.78, the median ratio of the liquids' measured tensions to the calculated surface energies. On 18 pairs, changes were 1.21 J/m² off, against 1.36 for predicting none. All 18 were calculated to wet fully, though 13 were measured at over 90°, perhaps on oxidised faces. Each value is then twice the metal's surface energy, whatever the substrate. With one disputed pair, Cu on TiB₂, the method is no better than predicting no change. The height is unchecked. Those pairs are all on TiB₂, ZrB₂ and HfB₂, so the other borides are unchecked, as are films of Sb, Bi and compounds.", "properties": {"work of adhesion": {"bar": "missed, with an error in a change of 1.21 J/m² where at most 0.45 was allowed, and 55% of signs right where 80% were needed", "least_change_taken_as_resolved": "1.3 J/m²"}}}, "known_limit": "The work to part is the strained film's, while the metal's surface energy is the unstrained one. The contact angle, the cap on the work of adhesion and any interface energy therefore mix the two, and may be biased where the strain changes the film's area by over 5%, as it does in this cell. The size of that bias wasn't calculated.", "caution": "Some of these results are doubtful; see the notes after them.", "work_of_adhesion_J_per_m2": 1.7, "work_to_part_J_per_m2": 4.75, "work_to_part_before_sides_relax_J_per_m2": 5.65, "work_to_part_by_PET_MAD_J_per_m2": 3.94, "given_back_as_sides_relax_J_per_m2": {"film": 0.76, "ceramic": 0.15}, "contact_angle_degrees": 0, "metal_surface_energy_J_per_m2": 0.85, "ceramic_surface_energy_mean_of_both_faces_J_per_m2": 4.35, "first_layer_above_highest_ceramic_atom_angstrom": 2.02, "first_layer_to_nearest_ceramic_atom": {"La–B": {"least_angstrom": 2.65, "mean_angstrom": 2.72, "film_atoms": 7, "film_atoms_near_the_least": 7, "near_means_within_angstrom": 0.35}, "La–Zr": {"least_angstrom": 3.81, "mean_angstrom": 3.84, "film_atoms": 7, "film_atoms_near_the_least": 7, "near_means_within_angstrom": 0.35}}, "in_the_top_angstrom_of_a_cell_of_the_bare_face": "2 B", "area_angstrom2": 78.0, "film_principal_strains": [-0.03, -0.03], "angle_as_laid_between_film_shortest_in_plane_bond_and_face_shortest_repeat_degrees": 19.1, "k_mesh": [3, 3, 1], "structure_relaxed_by_PET_MAD": {"cell_angstrom": [[9.492, 0.0, 0.0], [4.746, 8.22, 0.0], [0.0, 0.0, 31.412]], "elements": ["B", "B", "B", "B", "B", "B", "B", "B", "B", "B", "B", "B", "B", "B", "B", "B", "B", "B", "Zr", "Zr", "Zr", "Zr", "Zr", "Zr", "Zr", "Zr", "Zr", "B", "B", "B", "B", "B", "B", "B", "B", "B", "B", "B", "B", "B", "B", "B", "B", "B", "B", "Zr", "Zr", "Zr", "Zr", "Zr", "Zr", "Zr", "Zr", "Zr", "B", "B", "B", "B", "B", "B", "B", "B", "B", "B", "B", "B", "B", "B", "B", "B", "B", "B", "Zr", "Zr", "Zr", "Zr", "Zr", "Zr", "Zr", "Zr", "Zr", "La", "La", "La", "La", "La", "La", "La", "La", "La", "La", "La", "La", "La", "La", "La", "La", "La", "La", "La", "La", "La", "La", "La", "La", "La", "La", "La", "La"], "positions_angstrom": [[4.738, 6.385, 14.283], [1.586, 0.944, 14.353], [3.165, 3.688, 14.236], [7.936, 6.385, 14.27], [4.762, 0.894, 14.325], [6.33, 3.653, 14.299], [11.078, 6.357, 14.152], [7.902, 0.891, 14.326], [9.495, 3.681, 14.24], [6.337, 7.312, 14.302], [3.154, 1.852, 14.332], [4.735, 4.583, 14.275], [9.498, 7.276, 14.232], [6.328, 1.795, 14.342], [7.932, 4.576, 14.275], [12.662, 7.276, 14.235], [9.502, 1.844, 14.332], [11.078, 4.6, 14.156], [4.753, 8.227, 12.541], [1.584, 2.736, 12.523], [3.178, 5.481, 12.474], [7.909, 8.228, 12.541], [4.751, 2.735, 12.54], [6.332, 5.482, 12.525], [11.077, 8.225, 12.518], [7.91, 2.734, 12.54], [9.485, 5.479, 12.474], [4.755, 6.4, 10.735], [1.584, 0.913, 10.741], [3.168, 3.648, 10.733], [7.906, 6.4, 10.734], [4.746, 0.915, 10.74], [6.33, 3.651, 10.741], [11.076, 6.398, 10.725], [7.914, 0.914, 10.74], [9.492, 3.648, 10.733], [6.33, 7.31, 10.741], [3.167, 1.826, 10.742], [4.754, 4.561, 10.735], [9.491, 7.313, 10.733], [6.329, 1.828, 10.741], [7.905, 4.561, 10.735], [12.66, 7.312, 10.733], [9.492, 1.826, 10.741], [11.076, 4.562, 10.725], [0.0, 0.0, 8.962], [1.582, 2.74, 8.962], [3.164, 5.48, 8.962], [3.164, 0.0, 8.962], [4.746, 2.74, 8.962], [6.328, 5.48, 8.962], [6.328, 0.0, 8.962], [7.91, 2.74, 8.962], [9.492, 5.48, 8.962], [4.746, 6.394, 7.189], [1.582, 0.914, 7.189], [3.164, 3.654, 7.189], [7.91, 6.394, 7.189], [4.746, 0.914, 7.189], [6.328, 3.654, 7.189], [11.074, 6.394, 7.189], [7.91, 0.914, 7.189], [9.492, 3.654, 7.189], [6.327, 7.307, 7.189], [3.163, 1.826, 7.189], [4.745, 4.566, 7.189], [9.491, 7.307, 7.189], [6.327, 1.826, 7.189], [7.909, 4.566, 7.189], [12.655, 7.307, 7.189], [9.491, 1.826, 7.189], [11.073, 4.566, 7.189], [9.492, 0.0, 5.5], [11.074, 2.74, 5.5], [12.655, 5.48, 5.5], [3.164, 0.0, 5.5], [4.746, 2.74, 5.5], [6.328, 5.48, 5.5], [6.328, 0.0, 5.5], [7.91, 2.74, 5.5], [9.492, 5.48, 5.5], [14.172, 2.831, 16.4], [11.052, 3.304, 16.401], [17.411, 2.777, 16.406], [12.744, -0.06, 16.403], [14.195, 8.156, 16.422], [20.595, 7.607, 16.391], [15.869, 5.488, 16.347], [15.636, 3.692, 20.112], [12.105, 2.451, 19.897], [8.982, 1.344, 19.904], [15.364, 0.325, 19.563], [16.416, 7.199, 20.075], [12.987, 5.722, 19.541], [18.984, 5.224, 19.536], [17.94, 3.584, 22.892], [14.55, 2.41, 22.892], [11.16, 1.236, 22.892], [7.77, 0.061, 22.892], [18.618, 7.107, 22.892], [15.228, 5.933, 22.892], [11.838, 4.759, 22.892], [13.872, 4.367, 25.912], [10.482, 3.193, 25.912], [16.584, 2.019, 25.912], [13.194, 0.844, 25.912], [14.55, 7.89, 25.912], [20.651, 6.716, 25.912], [17.262, 5.542, 25.912]]}, "structure_relaxed_by_DFT": {"cell_angstrom": [[9.492, 0.0, 0.0], [4.746, 8.22, 0.0], [0.0, 0.0, 31.412]], "elements": ["B", "B", "B", "B", "B", "B", "B", "B", "B", "B", "B", "B", "B", "B", "B", "B", "B", "B", "Zr", "Zr", "Zr", "Zr", "Zr", "Zr", "Zr", "Zr", "Zr", "B", "B", "B", "B", "B", "B", "B", "B", "B", "B", "B", "B", "B", "B", "B", "B", "B", "B", "Zr", "Zr", "Zr", "Zr", "Zr", "Zr", "Zr", "Zr", "Zr", "B", "B", "B", "B", "B", "B", "B", "B", "B", "B", "B", "B", "B", "B", "B", "B", "B", "B", "Zr", "Zr", "Zr", "Zr", "Zr", "Zr", "Zr", "Zr", "Zr", "La", "La", "La", "La", "La", "La", "La", "La", "La", "La", "La", "La", "La", "La", "La", "La", "La", "La", "La", "La", "La", "La", "La", "La", "La", "La", "La", "La"], "positions_angstrom": [[4.736, 6.38, 14.257], [1.581, 0.932, 14.345], [3.164, 3.695, 14.247], [7.922, 6.38, 14.258], [4.753, 0.902, 14.321], [6.325, 3.652, 14.279], [11.073, 6.361, 14.182], [7.902, 0.903, 14.322], [9.492, 3.693, 14.245], [6.33, 7.308, 14.278], [3.158, 1.837, 14.321], [4.735, 4.581, 14.259], [9.492, 7.266, 14.245], [6.326, 1.807, 14.342], [7.922, 4.581, 14.258], [12.655, 7.268, 14.244], [9.495, 1.834, 14.32], [11.074, 4.6, 14.185], [4.746, 8.224, 12.528], [1.582, 2.738, 12.524], [3.17, 5.481, 12.474], [7.909, 8.224, 12.529], [4.746, 2.736, 12.529], [6.328, 5.48, 12.516], [11.073, 8.222, 12.522], [7.909, 2.736, 12.529], [9.485, 5.48, 12.473], [4.749, 6.397, 10.736], [1.582, 0.914, 10.746], [3.165, 3.649, 10.736], [7.907, 6.397, 10.737], [4.744, 0.914, 10.744], [6.328, 3.65, 10.742], [11.074, 6.396, 10.731], [7.911, 0.914, 10.744], [9.49, 3.649, 10.736], [6.328, 7.31, 10.742], [3.165, 1.826, 10.744], [4.749, 4.563, 10.737], [9.49, 7.312, 10.736], [6.328, 1.826, 10.746], [7.907, 4.563, 10.736], [12.657, 7.312, 10.736], [9.491, 1.826, 10.744], [11.074, 4.564, 10.732], [0.0, 0.0, 8.962], [1.582, 2.74, 8.962], [3.164, 5.48, 8.962], [3.164, 0.0, 8.962], [4.746, 2.74, 8.962], [6.328, 5.48, 8.962], [6.328, 0.0, 8.962], [7.91, 2.74, 8.962], [9.492, 5.48, 8.962], [4.746, 6.394, 7.189], [1.582, 0.914, 7.189], [3.164, 3.654, 7.189], [7.91, 6.394, 7.189], [4.746, 0.914, 7.189], [6.328, 3.654, 7.189], [11.074, 6.394, 7.189], [7.91, 0.914, 7.189], [9.492, 3.654, 7.189], [6.327, 7.307, 7.189], [3.163, 1.826, 7.189], [4.745, 4.566, 7.189], [9.491, 7.307, 7.189], [6.327, 1.826, 7.189], [7.909, 4.566, 7.189], [12.655, 7.307, 7.189], [9.491, 1.826, 7.189], [11.073, 4.566, 7.189], [9.492, 0.0, 5.5], [11.074, 2.74, 5.5], [12.655, 5.48, 5.5], [3.164, 0.0, 5.5], [4.746, 2.74, 5.5], [6.328, 5.48, 5.5], [6.328, 0.0, 5.5], [7.91, 2.74, 5.5], [9.492, 5.48, 5.5], [14.184, 2.814, 16.371], [11.063, 3.064, 16.358], [17.444, 2.819, 16.367], [12.713, -0.052, 16.375], [14.194, 8.135, 16.366], [20.578, 7.848, 16.372], [15.83, 5.486, 16.331], [15.759, 3.848, 20.133], [12.376, 2.618, 20.131], [8.98, 1.46, 20.086], [15.095, 0.322, 20.063], [16.467, 7.394, 20.121], [13.076, 6.135, 19.963], [19.102, 5.045, 19.928], [17.784, 3.438, 22.985], [14.394, 2.263, 22.985], [11.004, 1.089, 22.985], [7.614, -0.085, 22.985], [18.462, 6.961, 22.985], [15.072, 5.786, 22.985], [11.682, 4.612, 22.985], [13.716, 4.22, 26.005], [10.326, 3.046, 26.005], [16.428, 1.872, 26.005], [13.038, 0.698, 26.005], [14.394, 7.743, 26.005], [20.495, 6.569, 26.005], [17.106, 5.395, 26.005]]}, "work_of_adhesion_is_capped": "The calculated work to part is larger than the metal's own work of cohesion, so the work of adhesion is the latter. The work to part is the interface's, and a margin of under about 0.1 J/m² doesn't settle which would break first.", "notes_on_the_results": {"warnings": ["The first layer's atoms have moved sideways against one another by 1.1 Å in rms, so that layer has turned or rearranged under the rest of the film, and the results are for that structure. In PET-MAD this placing takes 3.94 J/m² to part, against a median of 3.87 for all 16."]}, "run_times": ["search of a film's placings with PET-MAD (109 atoms): 55 s on 16 vCPUs (Intel Xeon).", "r²SCAN+rVV10 relaxation of a slab, 6 runs (28 to 109 atoms): 28 to 798 s each on 16 vCPUs (AMD EPYC, Intel Xeon)."]}